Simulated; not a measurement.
{"formula": "Ag2As2O7", "space_group": "C2/c", "property": "electric field gradients and quadrupole couplings", "method": {"name": "r²SCAN", "program": "dft", "known_error": "In our tests on 74 crystals, none a known magnet or with a U, 83 quadrupole couplings lay typically 10% from the measured ones, but small ones can be far off, and in four salts with nearly degenerate d orbitals Fe's Mössbauer splittings were mostly 1.6 to 3 times too large."}, "notes": ["The gradients are for atoms at rest. Vzz is the tensor's principal value of largest size. A coupling is the size of eQVzz/h, for the isotope's tabulated quadrupole moment Q (Stone, IAEA, INDC(NDS)-0833, 2021). A site's number counts its element's sites in the structure's order.", "The gradients are those of the magnetic state, whose order, uneven filling of the orbitals or slight distortion can give a site a gradient or an asymmetry that the structure's symmetry forbids. Where it makes a site's atoms differ, the largest is given. An NQR line leaves out the hyperfine field of that order, which would split it.", "The remaining notes are on the crystal's structure and ground state.", "r²SCAN can choose the wrong magnetic order, or give one to a crystal that really has none."], "caution": "The crystal's structure or ground state is in some doubt; see the notes after the results.", "structure": {"cell": {"a": 7.799, "b": 8.917, "c": 10.066, "beta": 114.62}, "sites": [["Ag", "8f", 0.2151, 0.057, 0.4909], ["As", "8f", 0.2228, 0.2553, 0.7886], ["O", "4e", 0, 0.666, 0.25], ["O", "8f", 0.1315, 0.1336, 0.0792], ["O", "8f", 0.2374, 0.0731, 0.8269], ["O", "8f", 0.2478, 0.2446, 0.3702]], "relaxed_in": "r²SCAN", "starting_structure": "a guess, made by putting other elements into another crystal's structure, and relaxing or resizing it with learned potentials"}, "values": {"sites": {"Ag": {"Vzz_1e21_V_per_m2": -6.14, "asymmetry": 0.7}, "As": {"Vzz_1e21_V_per_m2": 11.2, "asymmetry": 0.62, "Vzz_axis": "towards a neighbouring O", "isotope": "75As", "quadrupole_coupling_size_MHz": 84.2, "highest_NQR_line_MHz": 44.7}, "O1": {"Vzz_1e21_V_per_m2": 15.1, "asymmetry": 0.56, "isotope": "17O", "quadrupole_coupling_size_MHz": 9.33, "highest_NQR_line_MHz": 2.66}, "O2": {"Vzz_1e21_V_per_m2": 13.9, "asymmetry": 0.58, "isotope": "17O", "quadrupole_coupling_size_MHz": 8.6, "highest_NQR_line_MHz": 2.44}, "O3": {"Vzz_1e21_V_per_m2": 14.0, "asymmetry": 0.45, "isotope": "17O", "quadrupole_coupling_size_MHz": 8.69, "highest_NQR_line_MHz": 2.51}, "O4": {"Vzz_1e21_V_per_m2": -13.0, "asymmetry": 0.78, "isotope": "17O", "quadrupole_coupling_size_MHz": 8.03, "highest_NQR_line_MHz": 2.2}}}, "ground_state": {"method": "r²SCAN", "program": "dft", "energy_above_hull_meV_per_atom": 48, "magnetic_order": "antiferromagnetic"}, "notes_on_the_results": {"notes": ["By Löwdin's projections, As's p orbital along the axis of Vzz holds 0.66 electrons, and the two across it 0.65 each on average. These counts move charge from anions to cations, so they compare only between sites with like neighbours, and to about 0.03 electron. In our tests an imbalance of under 0.2 electron followed the gradient poorly.", "The remaining notes are on the crystal's structure and ground state.", "Without a U, the gap in r²SCAN of a compound with moments on an open d shell can be several times too narrow."]}, "run_times": {"this_property": ["r²SCAN single point with electric field gradients (44 atoms, 60 k-points, spin-polarised): 52 s on 16 vCPUs (AMD EPYC).", "r²SCAN single point (44 atoms, 60 k-points, spin-polarised): 64 s on 16 vCPUs (AMD EPYC).", "Together these used 31 vCPU-minutes."]}}